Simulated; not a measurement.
{"formula": "SrMgInSn2", "space_group": "I-4m2", "property": "Mössbauer parameters", "of": {"nucleus": "119Sn"}, "method": {"name": "r²SCAN", "program": "dft", "known_error": "In our tests its isomer shifts missed 27 measured ones by 0.12 mm/s on average, and its splittings were typically a quarter off, and too large for tin(II)."}, "notes": ["The parameters are for atoms at rest. Velocities are for the γ ray of 23.87 keV. The splitting has the sign of eQVzz, for the excited level's tabulated quadrupole moment Q of −132 mb (Stone, IAEA, INDC(NDS)-0833, 2021).", "The isomer shift is against CaSnO₃ or SnO₂, from the density at the nucleus by a straight line that is fitted to the measured shifts of 27 sites. How well it ranks similar crystals hasn't been tested.", "Spin–orbit coupling is left out, which can move the gradients at and beside In and Sn. In our tests it moved some heavy elements' by next to nothing, and Bi's in Bi₂Se₃ by over half.", "The remaining notes are on the crystal's structure and ground state.", "r²SCAN puts grey tin, the reference for Sn, about 0.1 eV per atom too far below white tin, the metal (against the real difference in Mehl et al., arXiv:2010.07168). So a metal's formation energy can be about 0.1 eV too high for each Sn atom, as our fit to measured intermetallics also finds, with a wide scatter. That changes its energy above the hull only where elemental Sn is a competing phase."], "values": {"sites": {"Sn": {"isomer_shift_mm_per_s": 2.23, "quadrupole_splitting_mm_per_s": 1.45, "Vzz_1e21_V_per_m2": -16.4, "asymmetry": 0.65, "Vzz_axis": "at right angles to c"}}}, "structure": {"cell": {"a": 4.617, "c": 13.598}, "sites": [["Sr", "2a", 0, 0, 0], ["Mg", "2c", 0, 0.5, 0.25], ["In", "2d", 0, 0.5, 0.75], ["Sn", "4e", 0, 0, 0.3878]], "relaxed_in": "r²SCAN", "starting_structure": "a calculated one from the Alexandria database"}, "ground_state": {"method": "r²SCAN", "program": "dft", "energy_above_hull_meV_per_atom": 41, "magnetic_order": "none"}, "notes_on_the_results": {"notes": ["By Löwdin's projections, Sn's valence shell holds 1.46 s and 3.12 p electrons, of which the p orbital along the axis of Vzz holds 1.27 electrons, and the two across it 0.92 each on average. These counts move charge from anions to cations, so they compare only between sites with like neighbours, and to about 0.03 electron. In our tests such counts followed large changes of a gradient, but not always those of about 10%. In a few test crystals an s electron was worth about +3.6 mm/s of shift, and a p electron −0.4."]}, "run_times": {"this_property": ["r²SCAN single point with electric field gradients, 2 runs (5 atoms): 24 s (1,600 k-points) and 36 s (2,700 k-points) on 4 vCPUs (AMD EPYC).", "r²SCAN single point (5 atoms, 800 k-points): 21 s on 4 vCPUs (AMD EPYC).", "Together these used 5.4 vCPU-minutes."]}}